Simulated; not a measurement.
{"formula": "SrCaIrSi", "space_group": "R3m", "property": "plasma frequency and Fermi velocity", "method": {"name": "r²SCAN+rVV10", "program": "The DFT code and BoltzTraP2 26.3.1", "known_error": "In our tests on 28 metals, its plasma frequencies missed the measured ones by 13% in the median and were mostly too high, most of all in the magnets Fe and FeSn, at 1.7 and 2.6 times the measured."}, "notes": ["BoltzTraP2 interpolated the bands from 512 irreducible k-points. The sums over the Fermi surface are at 300 K, without spin–orbit coupling. The plasma frequency is Drude's, unscreened. All electrons are taken to have one mean free path λ, which isn't calculated. Correlations that make electrons heavier are left out."], "values": {"plasma_frequency_eV": 4.44, "rms_fermi_velocity_1e5_m_per_s": 5.46, "resistivity_times_mean_free_path_1e-16_ohm_m2": 14.5, "lowest_plasma_frequency_eV": 2.34, "highest_plasma_frequency_eV": 5.18, "resistivity_times_mean_free_path_along_best_axis_1e-16_ohm_m2": 11.1, "resistivity_times_mean_free_path_along_worst_axis_1e-16_ohm_m2": 38.6}, "structure": {"cell": {"a": 4.104, "c": 23.994}, "sites": [["Sr", "3a", 0, 0, 0], ["Ca", "3a", 0, 0, 0.1731], ["Ir", "3a", 0, 0, 0.4244], ["Si", "3a", 0, 0, 0.7585]], "relaxed_in": "r²SCAN+rVV10", "starting_structure": "a calculated one from the Alexandria database"}, "ground_state": {"method": "r²SCAN+rVV10", "program": "dft", "energy_above_hull_meV_per_atom": 56, "magnetic_order": "none"}, "notes_on_the_results": {"notes": ["The plasma frequency is 5.18 eV in the ab plane and 2.34 along c, with a root mean square of 4.44. On their own k-mesh, these sums have 0.74 states per eV and atom at the Fermi level.", "The resistivity times λ is 11.1 × 10⁻¹⁶ Ω m² in the ab plane and 38.6 along c, with a harmonic mean of 14.5."]}, "run_times": {"this_property": ["r²SCAN+rVV10 single point with band energies, 2 runs (4 atoms, 400 k-points): 18 s (bands at 80 k-points) and 28 s (bands at 213 k-points) on 4 vCPUs (Intel Xeon).", "r²SCAN+rVV10 single point with band energies, 3 runs (4 atoms, 400 k-points): from 5 s to 11 s (both of those: bands at 320 k-points) on 16 vCPUs, summing to 24 s.", "BoltzTraP2, band interpolation and Boltzmann transport, 3 runs (4 atoms, 3 bands): from 6 s (80 irreducible k-points) to 9 s (512 irreducible k-points) on 4 vCPUs (AMD EPYC), summing to 21 s.", "Together these used 11 vCPU-minutes."]}}